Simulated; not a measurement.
{"formula": "NaZnZr2F11", "space_group": "C2/m", "property": "vacancy", "of": {"defect": "Na vacancy", "charge": 0}, "method": {"name": "r²SCAN supercell, relaxed in a fixed cell", "program": "dft", "known_error": "In 25 pure metals the vacancy's energy was 0.3 eV from the measured one on average and up to 1.1 eV off, and five vacancies other than O's in compounds with a gap were 0.2 to 1.1 eV too low; no alloy or metallic compound was checked, and of magnetic compounds only two oxides, whose O vacancies were 0.3 and 0.9 eV too high."}, "notes": ["It is in a supercell of 75 atoms that repeats every 10.3 Å.", "In the compound the chemical potential of Na is at most its element's, and wherever it is lower, the vacancy costs less by as much.", "Only the neutral defect was calculated, though in a crystal with a gap a charged one may cost less.", "The remaining notes are on the crystal's structure and ground state.", "The gap of a halide in r²SCAN is typically 25 to 35% too narrow, by our tests."], "caution": "Some of these results are doubtful; see the notes after them.", "values": {"formation_energy_with_its_atom_put_in_its_element_eV": 7.42, "the_same_with_no_atom_moved_eV": 7.76, "element_as": "bcc Na (space group Im-3m)", "change_of_net_moment_muB": null}, "structure": {"cell": {"a": 9.111, "b": 6.712, "c": 7.77, "beta": 116.36}, "sites": [["Na", "2a", 0, 0, 0], ["Zn", "2c", 0, 0, 0.5], ["Zr", "4i", 0.4935, 0, 0.764], ["F", "2d", 0, 0.5, 0.5], ["F", "4g", 0, 0.3277, 0], ["F", "4i", 0.2456, 0, 0.6506], ["F", "4i", 0.2673, 0, 0.1068], ["F", "8j", 0.0171, 0.2043, 0.3133]], "relaxed_in": "r²SCAN", "starting_structure": "a measured one from the Crystallography Open Database"}, "ground_state": {"method": "r²SCAN", "program": "dft", "energy_above_hull_meV_per_atom": 4, "magnetic_order": "none"}, "notes_on_the_results": {"notes": ["Relaxing moves the nearest atoms: 4 F by under 0.01 Å on average.", "It has no moment in this cell, where both spins share an odd number of electrons equally, though a lone vacancy would have at least one unpaired. A state with 1.0 μB lies 0.04 eV lower in this cell. It was set aside, since it lies higher once each has its estimated correction for band filling. That estimate is rough for such a vacancy, so its moment is unsure. The crystal's gap in r²SCAN is 6.41 eV, and the vacancy leaves 1.0 holes in the valence band or near it. Electrons or holes crowd the band of so small a cell, and an estimate of that, 0.23 eV, has been taken off the energy. Even so, the vacancy's energy can lie 0.5 eV from a lone one's.", "Many real oxides, nitrides and halides trap a hole on one or two anions beside a cation's vacancy, and a functional without exact exchange tends to spread it. So such a vacancy's empty levels may lie much deeper in the gap, and nothing here shows that it is a shallow acceptor.", "The vacancy is set against the supercell relaxed without it, which lies 0.04 eV under the undistorted crystal. A learned potential (PET-OMat) gave DFT its first guess. It finds the crystal itself ready to distort, as DFT does, so it didn't look for other minima, and one may be lower. From the undistorted crystal, DFT reached the same energy."]}, "run_times": {"this_property": ["The learned potential PET-OMat, relaxations of a supercell with a vacancy (74 atoms, 1 defect position): 98 s on 16 vCPUs (AMD EPYC).", "r²SCAN relaxation in a fixed cell, 5 runs (8 k-points): from 29 s (75 atoms, 5 steps) to 66 s (74 atoms, spin-polarised, 5 steps) on 16 vCPUs (Intel Xeon), summing to 3.7 min.", "r²SCAN single point, 7 runs: from 21 s (75 atoms, 18 k-points) to 80 s (74 atoms, 8 k-points, spin-polarised) on 16 vCPUs (Intel Xeon), summing to 6.0 min.", "r²SCAN single point, 2 runs (15 atoms): 12 s (40 k-points) and 19 s (90 k-points) on 4 vCPUs (Intel Xeon).", "Together these used 3.1 vCPU-hours.", "Its runs, timed or not, include those on the perfect crystal, but not any shared ones behind its element's energy."]}}